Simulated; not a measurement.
{"formula": "La4Zn3Sb8", "space_group": "I-42m", "property": "electric field gradients and quadrupole couplings", "method": {"name": "r²SCAN+rVV10", "program": "dft", "known_error": "In our tests on 74 crystals, 83 quadrupole couplings of various elements lay typically 10% from the measured ones, and within 25% four times in five, though small ones can be far off."}, "notes": ["The gradients are for atoms at rest. Vzz is the tensor's principal value of largest size. A coupling is the size of eQVzz/h, for the isotope's tabulated quadrupole moment Q (Stone, IAEA, INDC(NDS)-0833, 2021). A site's number counts its element's sites in the structure's order.", "Spin–orbit coupling is left out, which can move the gradients at and beside Sb. In our tests it moved some heavy elements' by next to nothing, and Bi's in Bi₂Se₃ by over half."], "caution": "Some of these results are doubtful; see the notes after them.", "values": {"sites": {"La": {"Vzz_1e21_V_per_m2": 2.54, "asymmetry": 0.86, "isotope": "139La", "quadrupole_coupling_size_MHz": 12.6, "highest_NQR_line_MHz": 2.49}, "Zn1": {"Vzz_1e21_V_per_m2": -2.22, "asymmetry": 0.0, "isotope": "67Zn", "quadrupole_coupling_size_MHz": 6.56, "highest_NQR_line_MHz": 1.97}, "Zn2": {"Vzz_1e21_V_per_m2": 1.62, "asymmetry": 0.11, "isotope": "67Zn", "quadrupole_coupling_size_MHz": 4.79, "highest_NQR_line_MHz": 1.43}, "Sb1": {"Vzz_1e21_V_per_m2": -35.0, "asymmetry": 0.0, "Vzz_axis": "along c", "isotope": "121Sb", "quadrupole_coupling_size_MHz": 459, "highest_NQR_line_MHz": 138}, "Sb2": {"Vzz_1e21_V_per_m2": -36.7, "asymmetry": 0.03, "Vzz_axis": "along c", "isotope": "121Sb", "quadrupole_coupling_size_MHz": 482, "highest_NQR_line_MHz": 144}, "Sb3": {"Vzz_1e21_V_per_m2": -12.2, "asymmetry": 0.27, "Vzz_axis": "at 75° to its shortest bond (to Zn)", "isotope": "121Sb", "quadrupole_coupling_size_MHz": 161, "highest_NQR_line_MHz": 47.6}}}, "structure": {"cell": {"a": 6.244, "c": 20.995}, "sites": [["La", "8i", 0.2468, 0.2468, 0.1308], ["Zn", "2a", 0, 0, 0], ["Zn", "4c", 0, 0.5, 0], ["Sb", "4d", 0, 0.5, 0.25], ["Sb", "4e", 0, 0, 0.2507], ["Sb", "8i", 0.2467, 0.2467, 0.4245]], "relaxed_in": "r²SCAN+rVV10", "starting_structure": "a calculated one, made by putting other elements into a structure from the Materials Project or the Crystallography Open Database and relaxing it with the learned potential PET-OMat"}, "ground_state": {"method": "r²SCAN+rVV10", "program": "dft", "energy_above_hull_meV_per_atom": 0, "magnetic_order": "none"}, "notes_on_the_results": {"notes": ["By Löwdin's projections, Sb1's p orbital along the axis of Vzz holds 1.36 electrons, and the two across it 1.02 each on average; Sb2's p orbital along the axis of Vzz holds 1.37 electrons, and the two across it 1.01 each on average; Sb3's p orbital along the axis of Vzz holds 1.39 electrons, and the two across it 1.35 each on average. These counts move charge from anions to cations, so they compare only between sites with like neighbours, and to about 0.03 electron. In our tests such counts followed large changes of a gradient, but not always those of about 10%.", "At La, Zn1 and Zn2, a coarser mesh of k-points may change the gradient by up to a quarter, or by 0.04 × 10²¹ V/m² where it is small.", "Where the asymmetry is near 1, Vzz's sign and axis say little."]}, "run_times": {"this_property": ["r²SCAN+rVV10 single point with electric field gradients, 2 runs (15 atoms): 26 s (243 k-points) and 47 s (512 k-points) on 16 vCPUs (AMD EPYC).", "r²SCAN+rVV10 single point (15 atoms, 243 k-points): 32 s on 16 vCPUs (AMD EPYC).", "Together these used 28 vCPU-minutes."]}}